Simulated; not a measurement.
{"formula": "La2WCrC3", "space_group": "Cm", "property": "orbital make-up of the electronic states", "method": {"name": "r²SCAN, with Löwdin's projections of the states", "program": "our DFT code", "known_error": "In our tests on 61 crystals, our DFT code and VASP agreed within 0.05 eV on a centre and 1 point on a share nine times in ten, but another choice of orbitals often changes a share by 10 to 60% of itself, and typically moves a centre by 0.1 eV, or by 0.3 for an early metal's d and 0.7 for a metal's p."}, "notes": ["Our DFT code projects the states on free atoms' orbitals, made orthogonal by Löwdin's method, and our own script averages over energy, so counts and shares are approximate.", "A shell's centre is the mean energy of the middle 80% of its filled states, over all its element's atoms, and its marks are the means around their 10% and 90% points. Its count includes its share of the bonds, so a formally empty shell has one too.", "Energies are from the Fermi level, and states are counted down to −12 eV, or −17 for La 5d, W 5d, Cr 3d and C 2p. A shell may have gaps between its marks, so its centre is a mean and needn't be a level. Weight in a distant band can pull a mark far out, and the centre too.", "Densities of states are of both spins, and are converged to about 5%, except beside narrow peaks and in dips. Those at the Fermi level are averaged over about 0.1 eV, so beside a steep edge they take in its tail.", "The rest of the states lies in shells that aren't named, such as most elements' outer s, or in no orbital, as between the atoms. Most metals' empty p shells aren't projected on, so their neighbours' counts and shares take in part of that weight.", "The d shell of La is wide enough to take in part of the neighbours' states, so its weight in the filled states and at the Fermi level can be too high.", "The f shell of La is empty in the free atom, so its count is mixed in from other states, and its weight in the filled states and at the Fermi level depends much on the projection.", "These states are calculated without spin–orbit coupling, which would split W 5d.", "The remaining notes are on the crystal's structure and ground state.", "r²SCAN puts the magnetic metals Cr, Fe and Co too low in energy beside many of their compounds, so one that has been made can seem unstable, most of all where that element is among its competing phases.", "r²SCAN can give a metal moments that are too large, or that the real one lacks, and can choose the wrong order."], "structure": {"cell": {"a": 12.305, "b": 3.468, "c": 5.967, "beta": 118.38}, "sites": [["La", "2a", 0, 0, 0], ["La", "2a", 0.202, 0, 0.6135], ["W", "2a", 0.4357, 0, 0.477], ["Cr", "2a", 0.763, 0, 0.1098], ["C", "2a", 0.3465, 0, 0.0847], ["C", "2a", 0.6026, 0, 0.8054], ["C", "2a", 0.8501, 0, 0.5094]], "relaxed_in": "r²SCAN", "starting_structure": "a calculated one from the Open Quantum Materials Database"}, "values": {"filled_shells": {"La 5d": {"electrons_per_atom": 2.2, "centre_eV": null, "lower_mark_eV": null, "upper_mark_eV": -0.5}, "La 4f": {"electrons_per_atom": 0.2, "centre_eV": -2.01, "lower_mark_eV": -6.2, "upper_mark_eV": -0.3}, "W 5d": {"electrons_per_atom": 4.6, "centre_eV": null, "lower_mark_eV": null, "upper_mark_eV": -0.6}, "Cr 3d": {"electrons_per_atom": 4.9, "centre_eV": -2.4, "lower_mark_eV": -5.8, "upper_mark_eV": -0.6}, "C 2p": {"electrons_per_atom": 3.2, "centre_eV": -3.27, "lower_mark_eV": -5.0, "upper_mark_eV": -1.6}}, "states_at_the_fermi_level_per_eV_per_atom": 0.45, "mean_states_per_eV_per_atom_in_ranges_from_the_fermi_level": {"−1.5 to 0 eV": 0.52, "−0.3 to 0 eV": 0.42, "0 to 0.3 eV": 0.45, "0 to 1.5 eV": 0.54}, "shares_at_the_fermi_level_percent": {"La 5d": 28, "Cr 3d": 25, "W 5d": 22, "C 2p": 12, "La 4f": 6, "the rest": 7}, "states_at_the_fermi_level_per_eV_per_atom_of_its_element": {"La 5d": 0.45, "La 4f": 0.09, "W 5d": 0.7, "Cr 3d": 0.78, "C 2p": 0.13}}, "ground_state": {"method": "r²SCAN", "program": "our DFT code", "energy_above_hull_meV_per_atom": 56, "magnetic_order": "antiferromagnetic"}, "notes_on_the_results": {"notes": ["Part of La 5d lies far down, among the s bands, which pull its lower mark down to −9.4 eV, and can pull its centre too, which comes out at −2.84 eV, so neither is given as a value.", "Part of W 5d lies far down, among the s bands, which pull its lower mark down to −8.5 eV, and can pull its centre too, which comes out at −3.41 eV, so neither is given as a value.", "Within 1.5 eV of the Fermi level the density of states, per eV and atom and averaged over about 0.1 eV, is highest (0.73) at the upper end of that range. Within 1.5 eV of the Fermi level it is lowest (0.38) at the lower end of that range."]}, "run_times": {"this_property": ["Our DFT code, r²SCAN single point with density of states (14 atoms, 240 k-points, 1,254-point k-mesh for the density of states, spin-polarised): 3.5 min on 16 vCPUs (AMD EPYC)."]}}